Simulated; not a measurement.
{"formula": "BaAsO3", "space_group": "P1", "property": "electric field gradients and quadrupole couplings", "method": {"name": "r²SCAN", "program": "dft", "known_error": "In our tests on 74 crystals, 83 quadrupole couplings of various elements lay typically 10% from the measured ones, and within 25% four times in five, though small ones can be far off."}, "notes": ["The gradients are for atoms at rest. Vzz is the tensor's principal value of largest size. A coupling is the size of eQVzz/h, for the isotope's tabulated quadrupole moment Q (Stone, IAEA, INDC(NDS)-0833, 2021). A site's number counts its element's sites in the structure's order.", "The remaining notes are on the crystal's structure and ground state.", "The gap in r²SCAN is typically 20 to 30% too narrow, by our tests."], "caution": "Some of these results are doubtful; see the notes after them.", "structure": {"cell": {"a": 5, "b": 5.598, "c": 7.344, "alpha": 107.99, "beta": 108.16, "gamma": 89.46}, "sites": [["Ba", "1a", 0, 0, 0], ["Ba", "1a", 0.2046, 0.6677, 0.465], ["As", "1a", 0.5173, 0.4903, -0.0176], ["As", "1a", 0.6367, 0.1814, 0.5643], ["O", "1a", 0.2998, 0.0994, 0.3915], ["O", "1a", 0.3439, 0.6889, 0.8653], ["O", "1a", 0.3907, 0.4021, 0.1387], ["O", "1a", 0.5147, 0.2047, 0.7962], ["O", "1a", 0.7669, 0.8968, 0.5734], ["O", "1a", 0.8583, 0.6039, 0.0954]], "relaxed_in": "r²SCAN", "starting_structure": "a calculated one from the Open Quantum Materials Database"}, "values": {"sites": {"Ba1": {"Vzz_1e21_V_per_m2": 10.7, "asymmetry": 0.55, "isotope": "137Ba", "quadrupole_coupling_size_MHz": 61.2, "highest_NQR_line_MHz": 32.1}, "Ba2": {"Vzz_1e21_V_per_m2": 8.99, "asymmetry": 0.92, "isotope": "137Ba", "quadrupole_coupling_size_MHz": 51.3, "highest_NQR_line_MHz": 29.1}, "As1": {"Vzz_1e21_V_per_m2": 9.37, "asymmetry": 0.43, "Vzz_axis": "towards a neighbouring O", "isotope": "75As", "quadrupole_coupling_size_MHz": 70.5, "highest_NQR_line_MHz": 36.3}, "As2": {"Vzz_1e21_V_per_m2": -29.3, "asymmetry": 0.93, "Vzz_axis": "at 53° to its shortest bond (to O)", "isotope": "75As", "quadrupole_coupling_size_MHz": 221, "highest_NQR_line_MHz": 125}, "O1": {"Vzz_1e21_V_per_m2": 9.12, "asymmetry": 0.32, "isotope": "17O", "quadrupole_coupling_size_MHz": 5.64, "highest_NQR_line_MHz": 1.66}, "O2": {"Vzz_1e21_V_per_m2": 12.5, "asymmetry": 0.07, "isotope": "17O", "quadrupole_coupling_size_MHz": 7.71, "highest_NQR_line_MHz": 2.31}, "O3": {"Vzz_1e21_V_per_m2": 13.2, "asymmetry": 0.09, "isotope": "17O", "quadrupole_coupling_size_MHz": 8.19, "highest_NQR_line_MHz": 2.45}, "O4": {"Vzz_1e21_V_per_m2": 10.9, "asymmetry": 0.74, "isotope": "17O", "quadrupole_coupling_size_MHz": 6.75, "highest_NQR_line_MHz": 1.87}, "O5": {"Vzz_1e21_V_per_m2": 9.68, "asymmetry": 0.11, "isotope": "17O", "quadrupole_coupling_size_MHz": 5.99, "highest_NQR_line_MHz": 1.79}, "O6": {"Vzz_1e21_V_per_m2": 11.7, "asymmetry": 0.07, "isotope": "17O", "quadrupole_coupling_size_MHz": 7.26, "highest_NQR_line_MHz": 2.18}}}, "ground_state": {"method": "r²SCAN", "program": "dft", "energy_above_hull_meV_per_atom": 81, "magnetic_order": "none"}, "notes_on_the_results": {"notes": ["By Löwdin's projections, As1's p orbital along the axis of Vzz holds 0.68 electrons, and the two across it 0.68 each on average; As2's p orbital along the axis of Vzz holds 1.02 electrons, and the two across it 0.61 each on average. These counts move charge from anions to cations, so they compare only between sites with like neighbours, and to about 0.03 electron. In our tests such counts followed large changes of a gradient, but not always those of about 10%.", "Where the asymmetry is near 1, Vzz's sign and axis say little.", "The remaining notes are on the crystal's structure and ground state.", "The crystal's relaxation moved far from the starting structure."]}, "run_times": {"this_property": ["r²SCAN single point with electric field gradients (10 atoms, 240 k-points): 15 s on 16 vCPUs (AMD EPYC).", "r²SCAN single point (10 atoms, 240 k-points): 13 s on 16 vCPUs (AMD EPYC).", "Together these used 7.5 vCPU-minutes."]}}